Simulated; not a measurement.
{"formula": "BaO", "space_group": "P6_3/mmc", "property": "point defect", "of": {"defect": "Y on Ba's site"}, "method": {"name": "r²SCAN supercell at one k-point, searched from several starting structures in PBEsol, relaxed in VASP, given its energies by single points in our DFT code, corrected for its size, and set against HSE06's band edges", "program": "VASP 6.6.1 for the supercells' structures, with our DFT code for their energies, our DFT code for the band edges and the permittivity, and pydefect 0.10.1 for the correction", "known_error": "Twenty donors' levels were 0.15 eV from measured ones on average, but the seven deeper than 0.1 eV were 0.4 off and the worst 1.4; formation energies were 0.5 eV off for Schottky and Frenkel pairs, nearly all in halides, and a like calculation of neutral oxygen vacancies was 0.8 eV off. All those tests but the oxygen vacancies' had VASP's energies for the supercells, and not our DFT code's. The cells weren't relaxed again in our DFT code, which would usually change the energies only slightly."}, "notes": ["Charges from +1 to −1 were calculated, in a supercell of 48 atoms whose images lie 10.1 Å apart. There, at one mean-value k-point, away from Γ, VASP relaxed seven defect structures with PBEsol, and then, with r²SCAN, the best at each charge that the defect held. A relaxation stops, often at its first step in the second functional, once it is predicted to gain under 4 meV more in the first or 8 meV in the second, and that gain is counted. One that runs out of steps may have up to 50 meV left. The size correction (after Kumagai and Oba) uses a static permittivity of 16 to 38 by axis.", "Places off the site weren't searched at a charge of +1, and so small an ion may lie lower at one. Only the nearest neighbours are listed, so longer bonds may be left out. HSE06 often makes so wide a gap too narrow, by a few tenths of an eV or, in the widest, by over 2 eV, so levels may lie further from one edge or both than is given, and one just inside the true gap may be missed. The edges' error also passes into the formation energies of charged states, and of those with a shallow or localised carrier.", "The remaining notes are on the crystal's structure and ground state.", "A real form can lie above another if it is made at high pressure or temperature. DFT can also misrank two forms, as r²SCAN puts rutile above anatase, and hcp Co above bcc.", "The gap in r²SCAN is typically 20 to 30% too narrow, by our tests."], "values": {"host_band_gap_eV": 3.81, "stable_charges": [1, 0], "further_charges_may_be_stable": true, "transition_levels": [{"charges": "+1/0", "above_valence_band_eV": 3.79, "below_conduction_band_eV": 0.02, "kind": "shallow donor"}], "formation_energy_with_fermi_level_at_valence_band_top_eV": {"+1": -2.46, "0": 1.33}, "formation_energy_with_fermi_level_in_mid_gap_eV": -0.56, "growth_for_these_energies": {"favours_the_defect": "most", "chemical_potentials_from_elements_at_0_K_eV": {"Y": -1.71, "Ba": -0.09}, "in_equilibrium_with": ["solid Ba₂O from our own calculations", "solid BaY₂O₄ from the Materials Project"]}}, "structure": {"cell": {"a": 3.787, "c": 6.616}, "sites": [["Ba", "2c", "1/3", "2/3", 0.25], ["O", "2a", 0, 0, 0]], "relaxed_in": "r²SCAN", "starting_structure": "a calculated one from the Materials Project"}, "ground_state": {"method": "r²SCAN", "program": "our DFT code", "energy_above_hull_meV_per_atom": 15, "magnetic_order": "none"}, "notes_on_the_results": {"notes": ["Aligned by the mean electrostatic potential, HSE06's valence-band top lies 0.70 eV below r²SCAN's, and its conduction-band bottom 0.34 eV above r²SCAN's, whose gap is 2.77 eV with the supercell's settings. Unless it is said below, a deep level stays put while those edges move, so its depth changes by that edge's shift.", "The formation energies and levels are from single points in our DFT code with r²SCAN, at the same k-point, on the structures that VASP relaxed: the perfect cell's and the defect's at a charge of +1. The elements' energies are our DFT code's too, as the chemical potentials are. The structures, the spins, the orbitals that decide which states count and the band masses are VASP's. So are r²SCAN's own gap and band edges above.", "The level (+1/0) is shallow: no deeper state of its electron was found by a search that began in PBEsol, and a hydrogen-like model with a calculated band mass of 0.53 free-electron masses binds it by roughly 0.016 eV.", "At a charge of +1, it has 6 O at 2.38 Å, where Ba had 6 O at 2.74 Å.", "At a charge of −1 each of the search's usual starting structures that settled in PBEsol left the extra electrons in its conduction band, which lies too low, or just below it, in an orbital that reaches far from the defect. In the perfect supercell, the best of nine other k-points puts the lowest empty level 0.44 eV higher than the usual one does. So three distorted starting structures were relaxed again at that k-point, whose total energies can't be set against the usual one's. None gave a settled structure with those electrons localised below the usual k-point's conduction band. A DX centre isn't ruled out.", "O₂ is taken as no richer than at 1000 K and 1 bar, and all else is at 0 K. With the Fermi level less than 2.46 eV above the valence-band top its energy is below zero, so it would form until it had pushed the Fermi level back.", "The remaining notes are on the crystal's structure and ground state.", "The crystal lies 15 meV per atom above another structure of this formula, a measured one (COD 9008599) in space group Fm-3m."]}, "run_times": {"this_property": ["Our DFT code, r²SCAN single point, 3 runs: from 4 s (4 atoms, 144 k-points) to 32 s (48 atoms, 1 k-point, charged cell) on 4 vCPUs (Intel Xeon), summing to 42 s.", "Our DFT code, HSE06 single point with band energies (4 atoms, 144 k-points, bands at 1 k-point): 7 s on 16 vCPUs (AMD EPYC).", "Our DFT code, r²SCAN single point with band energies (4 atoms, 320 k-points, bands at 4 k-points): 7 s on 4 vCPUs (Intel Xeon Platinum 8259CL).", "Our DFT code, r²SCAN DFPT Γ-point phonons, permittivity and Born charges with their ground state (4 atoms, 196 k-points, 196-point k-mesh for the density and further k-points of its own for the field's response): 15 s on 4 vCPUs (Intel Xeon 6975P-C).", "pydefect, finite-size charge corrections, 6 runs: 2 s each on 4 vCPUs, summing to 12 s.", "Its runs, timed or not, include those on the perfect crystal, and any on an element, but not those behind its hull of competing phases."]}}